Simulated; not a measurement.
{"formula": "CaPuO4", "space_group": "R-3m", "property": "Bader charges", "method": {"name": "r²SCAN+U (U = 1 eV on Pu), with Bader's analysis of the density", "program": "our DFT code", "known_error": "In our tests on over 100 crystals, our DFT code's and VASP's mean charges of an element differed by 0.01 e in the median, and by about 0.3 e at most, in perchlorates, where our DFT code's match a calculation with all the electrons."}, "notes": ["A Bader charge is not an oxidation state: in a salt it's usually smaller, and in an alloy it also counts how the atoms share the space.", "Our own script averages the atoms' charges, and gives any maximum of the density on a bond between two like atoms of a non-metal or metalloid to those atoms.", "The values leave out spin–orbit coupling.", "The remaining notes are on the crystal's structure and ground state.", "An order of f orbitals can distort a crystal far more here than it really does.", "With spin–orbit coupling a gap in r²SCAN+U is usually too narrow, so it needn't be nearer the real one than the gap without.", "r²SCAN+U can choose the wrong magnetic order, or give one to a crystal that really has none."], "caution": "The crystal's structure or ground state is in some doubt; see the notes after the results.", "structure": {"cell": {"a": 3.901, "c": 17.224}, "sites": [["Ca", "3a", 0, 0, 0], ["Pu", "3b", 0, 0, 0.5], ["O", "6c", 0, 0, 0.1385], ["O", "6c", 0, 0, 0.3875]], "relaxed_in": "r²SCAN+U (U = 1 eV on Pu)", "starting_structure": "a calculated one, made by putting other elements into a structure from the Materials Project or the Crystallography Open Database and relaxing it with the learned potential PET-OMat"}, "values": {"mean_charges_e": {"Ca": 1.63, "Pu": 2.71, "O": -1.08}, "mean_basin_volumes_Å3": {"Ca": 11.3, "Pu": 13.3, "O": 12.7}}, "ground_state": {"method": "r²SCAN+U", "program": "our DFT code", "energy_above_hull_meV_per_atom": 34, "magnetic_order": "antiferromagnetic", "kind_of_order_is_decided_in_this_method": false}, "notes_on_the_results": {"notes": ["The remaining notes are on the crystal's structure and ground state.", "The ground state's moments on plutonium are the spins alone, without the orbital moments that spin–orbit coupling brings. The real moments on plutonium, and their order, may be quite different, or they may vanish.", "The magnetic order is undecided, since the lowest states are too close to rank with confidence.", "The gap depends on the order: in r²SCAN+U and on the same k-points, another state, with a net moment of 2.0 μB per formula unit, has a gap that is 0.22 eV narrower.", "An order of the f orbitals strains the crystal by up to 2.5% and shifts atoms by up to 0.03 Å, which is averaged out in the structure that is given."]}, "run_times": {"this_property": ["Our DFT code, r²SCAN+U single point with Bader charges (12 atoms, 288 k-points, spin-polarised): 24 s on 16 vCPUs (AMD EPYC)."]}}